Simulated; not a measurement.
{"material": "amorphous SiO₂/largely crystalline HfO₂ with an oxide layer of U, at 3.6×10¹⁴ cations/cm²", "family": "thinner and thicker dipole layers between amorphous silica and largely crystalline hafnia", "design": {"dopant": "U", "codopant": null, "share": 50, "cations": 4}, "added_cations_1e14_per_cm2": {"U": 3.63}, "method": "Learned potentials made this structure. NEP89 quenched the two films, and PET-MAD relaxed them, and then, with every mass set to 25 u, melted the middle of the stack at 5000 K, held it at 3200 K for 4.5 ps, cooled it to 1400 K in 9 ps and then to 100 K, and relaxed it. r²SCAN at 500 eV (PAW, Γ point, dipole correction) then relaxed it for up to 12 steps, towards 0.12 eV/Å. Atoms tagged 0 stayed where the potentials put them, and those tagged 2 moved as one body. The undoped stacks' and crystalline oxides' values were calculated beforehand in the DFT code, with the same PAW files. A threshold shift is the vacuum step of a blank, which is the same stack with a layer of HfO₂, less this stack's. The blank's layer has as many cations as this one. What HSE06 adds to the blank is taken from a blank with eight. No cell was tested for whether bonds still join the silica to the hafnia.", "check_against_measurements": "At this dose the method failed its check. With La, Al and Y, mean shifts from the blank were 0.165 V off, where predicting no shift gives 0.166, though the three came out in the measured order. From the stack with no layer, which wasn't the check's zero, they were 0.05 V off. The measured values were interpolated or scaled from other doses, and the other elements and quantities are unchecked at this one. No measured shift was compared for U.", "limits": "There is no silicon channel, gate metal or fixed charge, and the layer was put at the interface by hand. The potentials have no explicit long-range electrostatics. PET-MAD's energies favour large dipoles more than r²SCAN's do, so it probably exaggerates differences between layers. The slab's free faces can set its gap. The melt's height is fixed by an assumed volume for each oxide, which the added thickness mostly repeats.", "note": "This is one small glass. Its step scatters from glass to glass by 0.6 to 1.2 V, depending on the layer, so only the mean of many is a prediction. A state's shares are as the DFT code divides it among the atoms, and another division would give other shares.", "zero_of_the_shifts": "The blank only adds HfO₂ to HfO₂, which should shift nothing, yet its vacuum step lies 0.21 ± 0.05 V from that of the stack with no layer, for an unknown cause. So the zero of these shifts is unsure by about that much, and those from the blank were mostly more negative than the measured ones.", "threshold_shift_of_all_cells_V": {"mean": -0.295, "standard_error": 0.068, "cells": 122, "mean_from_the_stack_with_no_layer": -0.094}, "r2SCAN": {"vacuum_step_hafnia_less_silica_eV": -0.364, "slab_gap_eV": 0.377, "highest_filled_state_shares": {"Si": 0.0, "O": 0.95, "Hf": 0.05, "U": 0.0}, "lowest_empty_state_shares": {"Si": 0.0, "O": 0.11, "Hf": 0.0, "U": 0.88}, "threshold_shift_V": -1.572, "largest_force_left_eV_per_angstrom": 0.635, "dopants": {"U": {"effective_coordination_number": 4.06, "oxygen_bond_angstrom": 1.973, "share_of_its_oxygens_on_Si": 0.41, "share_of_its_oxygens_on_Hf": 0.35}}, "Si_O_Si_bridges": 41, "oxygens_on_one_Si": 14, "O_O_bonds": 0}, "structure_from_the_learned_potentials": {"cell_angstrom": [10.5, 10.5, 29.0], "elements": "Si O O O O Si Si O O O Si O Si O O Si Si O Si Si O O O O O O O Si O O Si O O O O O O O Si O Si Si O O Si O Si O O O O Si O O O O Si O O O Si O O Si O O Si O O Si Si Si O Hf Hf O O O O O O O O Hf O Hf O O O O O Hf O Hf O Hf O O O O O Hf Hf O O Hf Hf O O O O O Hf Hf O O O O Hf Hf O O O O Hf Hf O O O O Hf Hf O O Hf Hf O Hf Hf O O O Hf O O O O U U O O O O O O O O O U U", "tags": "0000010110110111001010101011001011000011011001010110110111100001101001002212221211111122212121211221211122121112221111221221121112222221122122111111111111111111", "positions_angstrom": [[2.89, 8.423, 6.021], [7.888, 6.806, 6.369], [8.286, 2.009, 7.347], [9.665, 8.575, 5.873], [4.387, 8.602, 5.445], [7.376, 2.941, 16.21], [6.776, 9.222, 8.902], [3.597, 5.721, 9.635], [5.192, 4.925, 17.901], [8.072, 8.752, 8.038], [10.445, 7.136, 16.92], [8.153, 6.134, 11.112], [1.938, 3.24, 7.088], [7.245, 10.489, 9.69], [8.149, 6.194, 13.783], [9.406, 5.828, 10.102], [1.843, 8.073, 8.562], [3.144, 2.26, 6.608], [8.055, 7.066, 12.457], [1.388, 6.0, 6.562], [6.347, 2.091, 10.763], [4.971, 0.527, 5.855], [0.25, 9.843, 10.891], [1.742, 9.541, 5.663], [6.007, 8.103, 9.83], [8.966, 5.626, 8.557], [10.059, 4.387, 10.474], [7.866, 5.896, 15.365], [0.643, 9.047, 8.02], [0.4, 2.81, 6.783], [10.294, 0.87, 10.434], [2.182, 4.626, 6.325], [5.889, 9.571, 14.475], [8.639, 3.424, 19.938], [7.006, 9.18, 5.61], [5.868, 2.868, 6.3], [1.496, 6.551, 8.094], [10.315, 5.756, 6.265], [0.104, 8.272, 11.513], [3.548, 0.381, 15.119], [8.16, 8.385, 6.444], [7.324, 0.849, 11.039], [7.614, 4.247, 15.33], [10.125, 0.452, 6.393], [8.85, 5.644, 6.934], [4.244, 3.344, 10.083], [0.329, 9.528, 6.483], [2.458, 8.243, 10.043], [4.987, 1.571, 8.359], [8.879, 1.245, 11.135], [9.19, 8.228, 12.334], [9.874, 1.693, 7.365], [1.304, 7.86, 12.508], [6.857, 10.491, 12.297], [2.157, 7.042, 5.585], [4.534, 9.101, 12.125], [5.984, 9.274, 12.919], [2.024, 4.239, 11.182], [3.487, 6.633, 18.67], [5.635, 9.435, 7.775], [4.702, 1.822, 6.766], [6.578, 3.609, 8.661], [3.113, 8.473, 7.638], [0.571, 3.549, 11.435], [10.394, 7.142, 10.31], [1.97, 3.516, 8.672], [2.926, 4.231, 9.839], [10.328, 1.296, 8.849], [8.047, 4.34, 6.469], [5.54, 2.642, 9.477], [7.188, 3.207, 7.191], [5.518, 9.542, 6.162], [3.478, 2.242, 21.727], [10.478, 0.771, 23.12], [5.25, 10.324, 16.229], [6.974, 2.241, 21.732], [5.223, 4.728, 23.497], [5.229, 7.17, 23.548], [3.892, 6.392, 12.343], [5.23, 9.978, 23.493], [1.786, 8.717, 19.943], [1.126, 7.76, 15.868], [8.752, 8.733, 19.939], [5.044, 7.003, 17.298], [1.716, 3.897, 19.844], [6.941, 5.072, 19.316], [10.475, 4.769, 21.54], [10.472, 7.492, 21.735], [10.483, 10.02, 21.536], [6.56, 6.526, 16.007], [1.73, 9.975, 23.491], [8.7, 1.969, 18.478], [3.475, 4.77, 21.541], [3.322, 9.98, 19.341], [10.476, 2.244, 21.734], [3.486, 4.844, 19.308], [3.182, 3.287, 17.829], [3.476, 7.49, 21.737], [8.724, 4.729, 23.496], [5.092, 9.092, 19.914], [6.98, 7.488, 21.729], [2.092, 9.709, 16.049], [10.328, 4.797, 19.322], [5.951, 2.084, 16.098], [1.73, 1.917, 23.543], [3.479, 0.771, 23.118], [5.082, 2.699, 17.953], [8.722, 7.173, 23.555], [3.088, 8.624, 14.277], [2.17, 2.264, 13.684], [6.328, 6.948, 18.985], [3.482, 10.015, 21.536], [6.976, 6.022, 23.124], [8.724, 3.359, 22.022], [5.201, 3.53, 19.875], [6.616, 7.823, 12.502], [3.828, 1.04, 11.993], [1.87, 5.045, 14.226], [6.975, 0.773, 23.123], [8.726, 8.608, 22.02], [9.218, 6.458, 16.093], [1.724, 4.725, 23.496], [8.73, 9.982, 23.488], [1.393, 1.582, 16.243], [1.524, 2.005, 18.277], [1.725, 8.606, 22.02], [10.473, 3.602, 12.914], [7.352, 0.556, 18.749], [8.596, 1.924, 16.391], [5.224, 1.922, 23.55], [5.225, 3.361, 22.022], [5.229, 8.607, 22.021], [1.72, 7.167, 23.549], [6.977, 10.018, 21.539], [10.471, 6.021, 23.125], [6.923, 9.135, 19.168], [2.489, 1.179, 19.766], [1.727, 3.359, 22.02], [3.473, 6.02, 23.127], [8.686, 5.852, 19.098], [8.724, 1.921, 23.549], [6.977, 4.766, 21.541], [0.042, 9.447, 19.288], [4.532, 0.774, 18.0], [9.995, 8.517, 17.625], [3.783, 6.425, 15.643], [1.709, 10.203, 17.906], [2.485, 6.815, 14.224], [4.292, 7.368, 10.79], [3.796, 8.953, 16.916], [0.602, 6.081, 17.963], [10.406, 3.237, 18.101], [6.271, 8.933, 17.268], [0.828, 1.936, 11.101], [10.271, 0.877, 18.994], [7.164, 3.422, 17.831], [1.179, 10.298, 14.083], [10.272, 4.08, 15.697], [0.842, 3.03, 14.778], [2.687, 0.21, 13.057]]}, "structure_after_r2SCAN": {"cell_angstrom": [10.5, 10.5, 29.0], "elements": "Si O O O O Si Si O O O Si O Si O O Si Si O Si Si O O O O O O O Si O O Si O O O O O O O Si O Si Si O O Si O Si O O O O Si O O O O Si O O O Si O O Si O O Si O O Si Si Si O Hf Hf O O O O O O O O Hf O Hf O O O O O Hf O Hf O Hf O O O O O Hf Hf O O Hf Hf O O O O O Hf Hf O O O O Hf Hf O O O O Hf Hf O O O O Hf Hf O O Hf Hf O Hf Hf O O O Hf O O O O U U O O O O O O O O O U U", "tags": "0000010110110111001010101011001011000011011001010110110111100001101001002212221211111122212121211221211122121112221111221221121112222221122122111111111111111111", "positions_angstrom": [[2.89, 8.423, 6.021], [7.888, 6.806, 6.369], [8.286, 2.009, 7.347], [9.665, 8.575, 5.873], [4.387, 8.602, 5.445], [7.222, 3.308, 16.126], [6.776, 9.222, 8.902], [3.593, 5.751, 9.674], [5.097, 5.312, 17.917], [8.072, 8.752, 8.038], [10.289, 7.414, 16.903], [8.12, 6.198, 11.145], [1.938, 3.24, 7.088], [7.194, 10.475, 9.726], [8.154, 6.55, 13.833], [9.364, 5.895, 10.1], [1.843, 8.073, 8.562], [3.144, 2.26, 6.608], [7.96, 7.236, 12.418], [1.388, 6.0, 6.562], [6.306, 2.111, 10.767], [4.971, 0.527, 5.855], [0.25, 9.928, 10.876], [1.742, 9.541, 5.663], [6.02, 8.05, 9.779], [8.966, 5.626, 8.557], [10.062, 4.466, 10.401], [7.67, 6.278, 15.371], [0.643, 9.047, 8.02], [0.4, 2.81, 6.783], [10.252, 0.938, 10.437], [2.182, 4.626, 6.325], [5.531, 9.754, 14.415], [8.466, 3.843, 19.89], [7.006, 9.18, 5.61], [5.868, 2.868, 6.3], [1.496, 6.551, 8.094], [10.315, 5.756, 6.265], [-0.009, 8.374, 11.464], [3.149, 0.568, 15.301], [8.16, 8.385, 6.444], [7.271, 0.866, 11.056], [7.411, 4.637, 15.266], [10.125, 0.452, 6.393], [8.85, 5.644, 6.934], [4.228, 3.368, 10.067], [0.329, 9.528, 6.483], [2.454, 8.225, 10.046], [4.987, 1.571, 8.359], [8.823, 1.263, 11.133], [9.02, 8.444, 12.168], [9.874, 1.693, 7.365], [1.11, 7.896, 12.518], [6.774, 10.543, 12.322], [2.157, 7.042, 5.585], [4.448, 9.137, 11.931], [5.801, 9.381, 12.898], [1.991, 4.28, 11.188], [3.34, 6.974, 18.654], [5.635, 9.435, 7.775], [4.702, 1.822, 6.766], [6.578, 3.609, 8.661], [3.113, 8.473, 7.638], [0.506, 3.65, 11.436], [10.321, 7.234, 10.268], [1.97, 3.516, 8.672], [2.899, 4.248, 9.853], [10.328, 1.296, 8.849], [8.047, 4.34, 6.469], [5.522, 2.656, 9.47], [7.188, 3.207, 7.191], [5.518, 9.542, 6.162], [3.348, 2.656, 21.684], [10.347, 1.185, 23.077], [4.989, 10.631, 16.192], [6.843, 2.655, 21.688], [5.092, 5.143, 23.454], [5.098, 7.584, 23.505], [3.818, 6.484, 12.341], [5.099, 10.392, 23.45], [1.658, 9.146, 19.872], [0.949, 7.747, 15.731], [8.64, 9.204, 19.807], [4.913, 7.361, 17.328], [1.571, 4.249, 19.791], [6.824, 5.496, 19.317], [10.344, 5.183, 21.497], [10.342, 7.907, 21.692], [10.353, 10.434, 21.493], [6.309, 6.917, 15.88], [1.6, 10.389, 23.448], [8.568, 2.427, 18.409], [3.345, 5.184, 21.498], [3.186, 10.426, 19.335], [10.345, 2.658, 21.691], [3.387, 5.199, 19.296], [3.157, 3.622, 17.892], [3.346, 7.904, 21.694], [8.593, 5.143, 23.452], [4.95, 9.501, 19.866], [6.85, 7.902, 21.685], [1.79, 9.676, 16.209], [10.162, 5.201, 19.339], [5.831, 2.396, 16.056], [1.6, 2.331, 23.5], [3.348, 1.185, 23.075], [5.033, 3.013, 17.986], [8.592, 7.587, 23.512], [2.883, 8.815, 14.275], [1.753, 2.397, 13.616], [6.215, 7.384, 18.94], [3.352, 10.429, 21.493], [6.846, 6.437, 23.081], [8.594, 3.773, 21.979], [5.129, 3.895, 19.857], [6.463, 7.907, 12.482], [3.786, 1.08, 12.535], [1.886, 5.1, 14.102], [6.844, 1.187, 23.079], [8.595, 9.023, 21.976], [8.877, 6.9, 16.283], [1.593, 5.139, 23.453], [8.6, 10.396, 23.444], [1.31, 2.469, 16.257], [1.401, 2.508, 18.332], [1.595, 9.02, 21.976], [10.228, 3.849, 12.828], [7.122, 1.091, 18.701], [8.533, 2.381, 16.26], [5.093, 2.336, 23.507], [5.095, 3.775, 21.979], [5.098, 9.021, 21.978], [1.589, 7.582, 23.506], [6.846, 10.433, 21.496], [10.341, 6.435, 23.082], [6.769, 9.64, 19.132], [2.276, 1.577, 19.806], [1.596, 3.773, 21.977], [3.343, 6.435, 23.084], [8.555, 6.299, 19.148], [8.594, 2.336, 23.506], [6.847, 5.18, 21.497], [-0.063, 9.918, 19.243], [4.394, 1.108, 17.966], [10.248, 8.995, 17.431], [3.583, 6.65, 15.628], [1.634, 10.788, 17.814], [2.36, 6.936, 14.172], [4.312, 7.398, 10.784], [3.617, 9.167, 16.969], [0.444, 6.452, 18.001], [10.23, 3.689, 18.063], [6.134, 9.377, 17.225], [0.728, 2.03, 11.137], [10.113, 1.322, 18.911], [7.052, 3.822, 17.732], [0.825, 10.437, 14.381], [10.137, 4.81, 15.597], [0.44, 3.414, 14.776], [2.33, 0.412, 13.326]]}, "run_times": ["melt and quench of 2 cells with the learned potential PET-MAD, 64 runs (160 atoms): 1,976 to 4,891 s each on 4 vCPUs (AMD EPYC, Intel Xeon).", "r²SCAN relaxation, 128 runs (160 atoms): 357 to 4,882 s each on 16 vCPUs (AMD EPYC, Intel Xeon).", "HSE06 single point, 4 runs (160 atoms): 571 to 777 s each on 16 vCPUs (AMD EPYC)."]}